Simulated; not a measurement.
{"material": "Si₀.₇₈₁₂₅Ge₀.₂₁₈₇₅/Si₀.₉₃₇₅Ge₀.₀₆₂₅ on Si(001)", "family": "junctions of silicon, germanium and tin", "design": {"substrate": "Si", "face": "001", "first": "Si0.78125Ge0.21875", "second": "Si0.9375Ge0.0625"}, "junction": "Si₀.₇₈₁₂₅Ge₀.₂₁₈₇₅/Si₀.₉₃₇₅Ge₀.₀₆₂₅ on Si(001)", "substrate": "Si", "face": "001", "method": "VASP. Each layer is strained to the substrate's lattice and relaxed in r²SCAN+rVV10. Its band edges are HSE06's, plus the shift that spin–orbit coupling gives the valence edge in r²SCAN. A superlattice of the two, relaxed in r²SCAN, lines them up. An alloy's conduction edge is the centre of its lowest unfolded valley. Its valence edge comes from the centre of its cell's three top levels, split again by the standard three-band formula, with its parents' calculated splitting under this strain and the cell's own strength of spin–orbit coupling.", "check_against_measurements": {"summary": "Against 19 measured junctions on (001), the barrier for holes missed by 0.10 eV on average, which passed narrowly. Most were measured by only one laboratory each, 17 have pure silicon as one side, and only three differ in tin, by up to 10%. The four barriers for electrons all join silicon to alloys with at most 35% germanium, so those in germanium-rich or tin alloys are unchecked, as are junctions of germanium with its tin alloys, the (110) face and the gaps.", "properties": {"barrier for holes": {"bar": "met", "least_change_taken_as_resolved": "0.2 eV"}, "barrier for electrons": {"bar": "missed, with only four measured junctions against the six needed, though those were 0.05 eV off on average", "least_change_taken_as_resolved": "0.2 eV"}}}, "limits": "The atoms are at rest and the interfaces abrupt. Each layer is taken as coherent and uniform, whether or not it could be grown so. This method's gaps are mostly too small, by up to about 0.3 eV in cubic III–V compounds, 0.5 in cubic II–VI ones and 0.9 in ZnO, so it can close a narrow gap that is really open. Against the centre of the top levels in cells of 256 atoms, in r²SCAN without spin–orbit coupling, an alloy's valence edge was mostly within 0.04 eV, but up to 0.12 too low in alloys of very unlike anions, whose highest, partly localised level lay up to 0.18 above it. The small cell also mixes the valleys, so the conduction edge can lie 0.3 eV above the cell's lowest level, and is then uncertain by about 0.1.", "definition": "A barrier is the step in energy that a carrier meets in passing from the first layer into the second, as the mean of the superlattice's two interfaces. For electrons it is the second layer's conduction edge less the first's, and for holes the first layer's valence edge less the second's.", "barriers_eV": {"HSE06": {"electrons": -0.048, "holes": 0.15}, "HSE06 with spin–orbit coupling": {"electrons": -0.048, "holes": 0.165}}, "alignment_as_calculated": "of type II, with electrons in the second layer and holes in the first, whose edges lie 0.91 eV apart, though its smaller barrier is near enough to zero for the method's error to change the type", "first_layer": {"material": "Si0.78125Ge0.21875", "cell": "one special quasirandom structure of 32 atoms", "unstrained_a_by_Vegards_law_A": 5.48, "mean_strain_in_plane_percent": -0.88, "strain_along_growth_axis_percent": 0.46, "mean_tensile_stress_in_plane_GPa": -1.4, "mean_bond_lengths_A": {"Ge–Ge": 2.423, "Si–Ge": 2.381, "Si–Si": 2.348}, "band_gap_eV": {"HSE06": 0.992, "HSE06 with spin–orbit coupling": 0.956}, "HSE06_valleys_above_conduction_edge_eV": {"Δ": [0.0, 0.0, 0.11], "X": [0.1, 0.13, 0.2], "L": [0.89, 0.89, 0.89, 0.9], "Γ": [2.12]}, "splitting_of_top_two_valence_bands_from_its_parents_under_this_strain_eV": 0.049, "small_cells_own_highest_level_above_the_valence_edge_eV": -0.003, "structure_before_relaxing": {"cell_A": [[7.682, 0.0, 0.0], [0.0, 7.682, 0.0], [0.0, 0.0, 11.051]], "symbols": ["Si", "Si", "Si", "Si", "Si", "Si", "Si", "Si", "Si", "Si", "Ge", "Si", "Si", "Si", "Ge", "Si", "Si", "Si", "Si", "Si", "Si", "Si", "Si", "Ge", "Ge", "Si", "Si", "Si", "Ge", "Ge", "Ge", "Si"], "positions_A": [[0.0, 0.0, 0.691], [1.92, 0.0, 2.072], [1.92, 1.92, 3.453], [0.0, 1.92, 4.835], [0.0, 0.0, 6.216], [1.92, 0.0, 7.598], [1.92, 1.92, 8.979], [0.0, 1.92, 10.36], [0.0, 3.841, 0.691], [1.92, 3.841, 2.072], [1.92, 5.762, 3.453], [0.0, 5.762, 4.835], [0.0, 3.841, 6.216], [1.92, 3.841, 7.598], [1.92, 5.762, 8.979], [0.0, 5.762, 10.36], [3.841, 0.0, 0.691], [5.762, 0.0, 2.072], [5.762, 1.92, 3.453], [3.841, 1.92, 4.835], [3.841, 0.0, 6.216], [5.762, 0.0, 7.598], [5.762, 1.92, 8.979], [3.841, 1.92, 10.36], [3.841, 3.841, 0.691], [5.762, 3.841, 2.072], [5.762, 5.762, 3.453], [3.841, 5.762, 4.835], [3.841, 3.841, 6.216], [5.762, 3.841, 7.598], [5.762, 5.762, 8.979], [3.841, 5.762, 10.36]]}, "structure_after_relaxing": {"cell_A": [[7.682, 0.0, 0.0], [0.0, 7.682, 0.0], [0.0, 0.0, 11.011]], "symbols": ["Si", "Si", "Si", "Si", "Si", "Si", "Si", "Si", "Si", "Si", "Ge", "Si", "Si", "Si", "Ge", "Si", "Si", "Si", "Si", "Si", "Si", "Si", "Si", "Ge", "Ge", "Si", "Si", "Si", "Ge", "Ge", "Ge", "Si"], "positions_A": [[0.0, 0.01, 0.698], [1.913, 0.023, 2.05], [1.914, 1.909, 3.435], [0.003, 1.913, 4.807], [-0.003, 0.007, 6.183], [1.913, 0.02, 7.54], [1.888, 1.913, 8.923], [0.0, 1.912, 10.326], [-0.004, 3.83, 0.694], [1.893, 3.816, 2.075], [1.911, 5.771, 3.441], [-0.019, 5.769, 4.837], [0.021, 3.836, 6.164], [1.893, 3.822, 7.564], [1.913, 5.768, 8.947], [0.004, 5.768, 10.373], [3.84, -0.013, 0.718], [5.769, 0.0, 2.07], [5.769, 1.913, 3.441], [3.839, 1.894, 4.781], [3.844, 0.011, 6.187], [5.769, 0.025, 7.545], [5.792, 1.89, 8.945], [3.84, 1.89, 10.298], [3.844, 3.853, 0.714], [5.789, 3.84, 2.095], [5.773, 5.768, 3.447], [3.862, 5.789, 4.812], [3.82, 3.832, 6.168], [5.79, 3.819, 7.572], [5.768, 5.797, 8.971], [3.835, 5.787, 10.349]]}}, "second_layer": {"material": "Si0.9375Ge0.0625", "cell": "one special quasirandom structure of 32 atoms", "unstrained_a_by_Vegards_law_A": 5.445, "mean_strain_in_plane_percent": -0.24, "strain_along_growth_axis_percent": 0.15, "mean_tensile_stress_in_plane_GPa": -0.4, "mean_bond_lengths_A": {"Si–Ge": 2.383, "Si–Si": 2.351}, "band_gap_eV": {"HSE06": 1.095, "HSE06 with spin–orbit coupling": 1.073}, "HSE06_valleys_above_conduction_edge_eV": {"Δ": [0.0, 0.0, 0.03], "X": [0.13, 0.11, 0.15], "L": [1.04, 1.04, 1.04, 1.04], "Γ": [2.16]}, "splitting_of_top_two_valence_bands_from_its_parents_under_this_strain_eV": 0.018, "small_cells_own_highest_level_above_the_valence_edge_eV": -0.0, "structure_before_relaxing": {"cell_A": [[7.682, 0.0, 0.0], [0.0, 7.682, 0.0], [0.0, 0.0, 10.914]], "symbols": ["Si", "Si", "Si", "Si", "Si", "Si", "Si", "Si", "Si", "Si", "Si", "Si", "Si", "Si", "Si", "Si", "Si", "Si", "Si", "Si", "Si", "Ge", "Si", "Si", "Si", "Si", "Si", "Si", "Si", "Si", "Si", "Ge"], "positions_A": [[0.0, 0.0, 0.682], [1.92, 0.0, 2.046], [1.92, 1.92, 3.411], [0.0, 1.92, 4.775], [0.0, 0.0, 6.139], [1.92, 0.0, 7.504], [1.92, 1.92, 8.868], [0.0, 1.92, 10.232], [0.0, 3.841, 0.682], [1.92, 3.841, 2.046], [1.92, 5.762, 3.411], [0.0, 5.762, 4.775], [0.0, 3.841, 6.139], [1.92, 3.841, 7.504], [1.92, 5.762, 8.868], [0.0, 5.762, 10.232], [3.841, 0.0, 0.682], [5.762, 0.0, 2.046], [5.762, 1.92, 3.411], [3.841, 1.92, 4.775], [3.841, 0.0, 6.139], [5.762, 0.0, 7.504], [5.762, 1.92, 8.868], [3.841, 1.92, 10.232], [3.841, 3.841, 0.682], [5.762, 3.841, 2.046], [5.762, 5.762, 3.411], [3.841, 5.762, 4.775], [3.841, 3.841, 6.139], [5.762, 3.841, 7.504], [5.762, 5.762, 8.868], [3.841, 5.762, 10.232]]}, "structure_after_relaxing": {"cell_A": [[7.682, 0.0, 0.0], [0.0, 7.682, 0.0], [0.0, 0.0, 10.907]], "symbols": ["Si", "Si", "Si", "Si", "Si", "Si", "Si", "Si", "Si", "Si", "Si", "Si", "Si", "Si", "Si", "Si", "Si", "Si", "Si", "Si", "Si", "Ge", "Si", "Si", "Si", "Si", "Si", "Si", "Si", "Si", "Si", "Ge"], "positions_A": [[-0.0, 0.001, 0.68], [1.917, 0.004, 2.049], [1.917, 1.924, 3.408], [0.003, 1.924, 4.767], [0.023, 0.004, 6.111], [1.917, 0.003, 7.493], [1.92, 1.921, 8.862], [0.003, 1.924, 10.229], [0.004, 3.84, 0.685], [1.917, 3.838, 2.049], [1.921, 5.758, 3.403], [0.003, 5.758, 4.766], [0.001, 3.837, 6.131], [1.917, 3.838, 7.494], [1.898, 5.761, 8.842], [0.004, 5.758, 10.229], [3.841, 0.023, 0.701], [5.765, 0.004, 2.05], [5.765, 1.92, 3.414], [3.837, 1.924, 4.768], [3.817, -0.0, 6.116], [5.765, 0.003, 7.493], [5.762, 1.943, 8.881], [3.838, 1.924, 10.23], [3.838, 3.818, 0.706], [5.765, 3.838, 2.05], [5.761, 5.762, 3.408], [3.837, 5.758, 4.767], [3.84, 3.841, 6.136], [5.765, 3.837, 7.495], [5.785, 5.738, 8.862], [3.838, 5.758, 10.23]]}}, "superlattice_before_relaxing": {"cell_A": [[7.682, 0.0, 0.0], [0.0, 7.682, 0.0], [0.0, 0.0, 32.876]], "symbols": ["Si", "Si", "Si", "Si", "Si", "Si", "Si", "Si", "Si", "Si", "Ge", "Si", "Si", "Si", "Ge", "Si", "Si", "Si", "Si", "Si", "Si", "Si", "Si", "Ge", "Ge", "Si", "Si", "Si", "Ge", "Ge", "Ge", "Si", "Si", "Si", "Si", "Si", "Si", "Si", "Ge", "Si", "Si", "Si", "Si", "Si", "Ge", "Si", "Si", "Si", "Si", "Si", "Si", "Si", "Si", "Si", "Si", "Si", "Si", "Si", "Si", "Si", "Si", "Si", "Si", "Si", "Si", "Si", "Si", "Si", "Si", "Ge", "Si", "Si", "Si", "Si", "Si", "Si", "Si", "Si", "Si", "Ge", "Si", "Si", "Si", "Si", "Si", "Si", "Si", "Si", "Si", "Si", "Si", "Si", "Si", "Si", "Si", "Si"], "positions_A": [[0.0, 0.01, 0.698], [1.913, 0.023, 2.05], [1.914, 1.909, 3.435], [0.003, 1.913, 4.807], [7.679, 0.007, 6.183], [1.913, 0.02, 7.54], [1.888, 1.913, 8.923], [0.0, 1.912, 10.326], [7.678, 3.83, 0.694], [1.893, 3.816, 2.075], [1.911, 5.771, 3.441], [7.663, 5.769, 4.837], [0.021, 3.836, 6.164], [1.893, 3.822, 7.564], [1.913, 5.768, 8.947], [0.004, 5.768, 10.373], [3.84, 7.669, 0.718], [5.769, 0.0, 2.07], [5.769, 1.913, 3.441], [3.839, 1.894, 4.781], [3.844, 0.011, 6.187], [5.769, 0.025, 7.545], [5.792, 1.89, 8.945], [3.84, 1.89, 10.298], [3.844, 3.853, 0.714], [5.789, 3.84, 2.095], [5.773, 5.768, 3.447], [3.862, 5.789, 4.812], [3.82, 3.832, 6.168], [5.79, 3.819, 7.572], [5.768, 5.797, 8.971], [3.835, 5.787, 10.349], [0.0, 0.01, 11.709], [1.913, 0.023, 13.06], [1.914, 1.909, 14.446], [0.003, 1.913, 15.818], [7.678, 3.83, 11.705], [1.893, 3.816, 13.085], [1.911, 5.771, 14.451], [7.663, 5.769, 15.847], [3.84, 7.669, 11.728], [5.769, 0.0, 13.08], [5.769, 1.913, 14.451], [3.839, 1.894, 15.792], [3.844, 3.853, 11.725], [5.789, 3.84, 13.106], [5.773, 5.768, 14.457], [3.862, 5.789, 15.823], [7.682, 0.001, 17.196], [1.917, 0.004, 18.565], [1.917, 1.924, 19.924], [0.003, 1.924, 21.283], [0.023, 0.004, 22.627], [1.917, 0.003, 24.009], [1.92, 1.921, 25.377], [0.003, 1.924, 26.745], [0.004, 3.84, 17.201], [1.917, 3.838, 18.565], [1.921, 5.758, 19.919], [0.003, 5.758, 21.282], [0.001, 3.837, 22.647], [1.917, 3.838, 24.01], [1.898, 5.761, 25.358], [0.004, 5.758, 26.744], [3.841, 0.023, 17.216], [5.765, 0.004, 18.565], [5.765, 1.92, 19.93], [3.837, 1.924, 21.283], [3.817, 7.682, 22.632], [5.765, 0.003, 24.009], [5.762, 1.943, 25.397], [3.838, 1.924, 26.746], [3.838, 3.818, 17.221], [5.765, 3.838, 18.566], [5.761, 5.762, 19.924], [3.837, 5.758, 21.283], [3.84, 3.841, 22.652], [5.765, 3.837, 24.011], [5.785, 5.738, 25.377], [3.838, 5.758, 26.746], [7.682, 0.001, 28.103], [1.917, 0.004, 29.471], [1.917, 1.924, 30.831], [0.003, 1.924, 32.19], [0.004, 3.84, 28.108], [1.917, 3.838, 29.472], [1.921, 5.758, 30.825], [0.003, 5.758, 32.189], [3.841, 0.023, 28.123], [5.765, 0.004, 29.472], [5.765, 1.92, 30.836], [3.837, 1.924, 32.19], [3.838, 3.818, 28.128], [5.765, 3.838, 29.473], [5.761, 5.762, 30.831], [3.837, 5.758, 32.189]]}, "superlattice_after_relaxing": {"cell_A": [[7.682, 0.0, 0.0], [0.0, 7.682, 0.0], [0.0, 0.0, 32.876]], "symbols": ["Si", "Si", "Si", "Si", "Si", "Si", "Si", "Si", "Si", "Si", "Ge", "Si", "Si", "Si", "Ge", "Si", "Si", "Si", "Si", "Si", "Si", "Si", "Si", "Ge", "Ge", "Si", "Si", "Si", "Ge", "Ge", "Ge", "Si", "Si", "Si", "Si", "Si", "Si", "Si", "Ge", "Si", "Si", "Si", "Si", "Si", "Ge", "Si", "Si", "Si", "Si", "Si", "Si", "Si", "Si", "Si", "Si", "Si", "Si", "Si", "Si", "Si", "Si", "Si", "Si", "Si", "Si", "Si", "Si", "Si", "Si", "Ge", "Si", "Si", "Si", "Si", "Si", "Si", "Si", "Si", "Si", "Ge", "Si", "Si", "Si", "Si", "Si", "Si", "Si", "Si", "Si", "Si", "Si", "Si", "Si", "Si", "Si", "Si"], "positions_A": [[-0.008, 0.0, 0.686], [1.917, 0.022, 2.027], [1.914, 1.906, 3.422], [0.005, 1.912, 4.799], [7.68, 0.007, 6.179], [1.912, 0.021, 7.539], [1.887, 1.912, 8.925], [0.002, 1.909, 10.333], [7.677, 3.841, 0.7], [1.899, 3.82, 2.067], [1.917, 5.776, 3.432], [7.664, 5.771, 4.827], [0.022, 3.836, 6.158], [1.892, 3.821, 7.565], [1.912, 5.77, 8.95], [0.006, 5.771, 10.383], [3.85, 7.685, 0.689], [5.766, -0.002, 2.063], [5.77, 1.913, 3.433], [3.838, 1.892, 4.774], [3.844, 0.014, 6.188], [5.771, 0.025, 7.545], [5.795, 1.888, 8.949], [3.839, 1.889, 10.302], [3.847, 3.839, 0.693], [5.783, 3.844, 2.092], [5.767, 5.77, 3.445], [3.861, 5.792, 4.814], [3.818, 3.83, 6.165], [5.793, 3.818, 7.572], [5.769, 5.799, 8.976], [3.834, 5.789, 10.356], [0.004, 0.011, 11.727], [1.917, 0.025, 13.086], [1.916, 1.918, 14.47], [-0.004, 1.914, 15.834], [7.679, 3.828, 11.709], [1.891, 3.814, 13.093], [1.911, 5.761, 14.469], [7.655, 5.766, 15.858], [3.837, 7.67, 11.738], [5.765, 0.001, 13.091], [5.766, 1.915, 14.463], [3.844, 1.921, 15.824], [3.844, 3.852, 11.732], [5.791, 3.837, 13.111], [5.771, 5.765, 14.462], [3.868, 5.76, 15.838], [7.676, 0.004, 17.209], [1.925, -0.001, 18.554], [1.925, 1.927, 19.906], [0.007, 1.925, 21.268], [0.025, 0.005, 22.617], [1.916, 0.004, 24.006], [1.92, 1.922, 25.376], [0.005, 1.927, 26.746], [-0.009, 3.835, 17.196], [1.922, 3.842, 18.541], [1.922, 5.755, 19.909], [0.005, 5.757, 21.275], [0.002, 3.836, 22.639], [1.916, 3.837, 24.006], [1.896, 5.76, 25.354], [0.005, 5.755, 26.744], [3.846, 0.002, 17.191], [5.757, 0.004, 18.566], [5.757, 1.921, 19.928], [3.834, 1.925, 21.282], [3.815, 7.681, 22.628], [5.766, 0.004, 24.005], [5.762, 1.945, 25.398], [3.836, 1.925, 26.749], [3.849, 3.838, 17.189], [5.759, 3.836, 18.564], [5.759, 5.761, 19.921], [3.836, 5.756, 21.279], [3.839, 3.841, 22.65], [5.765, 3.836, 24.006], [5.785, 5.736, 25.376], [3.836, 5.758, 26.748], [7.683, 0.0, 28.097], [1.91, 0.005, 29.474], [1.911, 1.915, 30.848], [-0.008, 1.922, 32.211], [0.007, 3.841, 28.115], [1.917, 3.837, 29.491], [1.916, 5.767, 30.838], [-0.002, 5.76, 32.205], [3.84, 0.024, 28.128], [5.772, 0.003, 29.468], [5.772, 1.918, 30.831], [3.849, 1.896, 32.18], [3.834, 3.817, 28.136], [5.765, 3.839, 29.475], [5.766, 5.765, 30.831], [3.843, 5.786, 32.185]]}, "run_times": ["r²SCAN+rVV10 relaxation of a strained layer in VASP, 2 runs (32 atoms): 777 to 1,111 s each on 16 vCPUs (AMD EPYC).", "r²SCAN and HSE06 levels of a strained layer in VASP, 2 runs (32 atoms): 437 to 829 s each on 16 vCPUs (AMD EPYC).", "r²SCAN levels of a strained layer, without and with spin–orbit coupling, in VASP, 2 runs (32 atoms): 232 to 353 s each on 16 vCPUs (AMD EPYC, Intel Xeon).", "r²SCAN relaxation of the superlattice in VASP (96 atoms): 598 s on 60 vCPUs (AMD EPYC)."]}